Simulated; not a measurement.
{"formula": "Sr2FePtO6", "space_group": "C2/m", "property": "band gap", "method": {"name": "HSE06, without phonons or spin–orbit coupling", "program": "The DFT code, with its own PAW data", "known_error": "In our tests on 44 magnetic insulators of 3d metals, HSE06 missed the measured gap, mostly an edge of absorption, by 0.7 eV on average, and was usually too wide."}, "notes": ["HSE06 with spin–orbit coupling isn't set up here for magnets.", "Spin–orbit coupling, which is left out, may change this gap.", "The remaining notes are on the crystal's structure and ground state.", "The magnetic orders were compared without spin–orbit coupling, which is strong on Pt, and can change which is lowest.", "r²SCAN+U can choose the wrong magnetic order, or give one to a crystal that really has none."], "caution": "Some of these results are doubtful; see the notes after them.", "values": {"band_gap_eV": 0.25, "gap_type": null, "least_direct_gap_eV": null, "band_gap_with_spin_orbit_eV": null, "sizes_of_the_largest_moments_within_atomic_spheres_μB": {"Fe": 4.09, "Pt": 0.41, "O": 0.18}}, "structure": {"cell": {"a": 9.63, "b": 5.547, "c": 5.613, "beta": 125.58}, "sites": [["Sr", "4i", 0.2499, 0, 0.7477], ["Fe", "2a", 0, 0, 0], ["Pt", "2d", 0, 0.5, 0.5], ["O", "4i", 0.2502, 0, 0.1976], ["O", "8j", 0.0278, 0.2503, 0.2788]], "relaxed_in": "r²SCAN+U (U = 2.5 eV on Fe)", "starting_structure": "a calculated one, made by putting other elements into a structure from the Materials Project or the Crystallography Open Database and relaxing it with the learned potential PET-OMat"}, "ground_state": {"method": "r²SCAN+U", "program": "dft", "energy_above_hull_meV_per_atom": 0, "band_gap_eV": 0.0, "band_gap_with_spin_orbit_eV": 0.0, "magnetic_order": "ferrimagnetic"}, "notes_on_the_results": {"notes": ["By itself the majority spin has a gap of 2.76 eV, and the minority spin one of 0.25.", "The band edges were sought over the whole zone, but the least direct gap wasn't.", "HSE06's state is the lowest that the DFT code found in a search among other orbitals, spin states and valences, in the ground state's cell and magnetic order.", "It lies 1.3 meV per atom below the state that HSE06 reaches without a search, which has no gap.", "So the result hangs on a very small difference in energy.", "Its electrons have less symmetry than the structure, which wasn't relaxed in that state.", "A distortion would probably widen the gap.", "The search can miss a lower state, and doesn't try orders of the charges or orbitals that need a larger cell.", "The gap is from a k-mesh of 75 points, and changes by under 1% on one of 196.", "HSE06 can hold up moments and open a false gap in a compound of a 4d or 5d metal that is really a metal, as many ruthenates and molybdates are.", "The remaining notes are on the crystal's structure and ground state.", "The crystal's relaxation began in space group R-3 with 10 atoms in the primitive cell, and didn't keep that symmetry.", "The ground state's Fermi level lies about 0.4 eV below a gap of about 1.2 eV, with 2 holes between them for every 20 atoms.", "The crystal comes out as a metal with its U, which suits insulators: a U favours moments, and an order of charges or orbitals that would open a gap can be missed."]}, "run_times": {"this_property": ["HSE06 single point (20 atoms, 75 k-points, spin-polarised): 3.8 min on 16 vCPUs (Intel Xeon).", "HSE06 search for a lower state of the electrons (20 atoms, 75 k-points, spin-polarised): 40 min on 16 vCPUs (Intel Xeon).", "HSE06 single point with a search for the band edges (20 atoms, 75 k-points, spin-polarised): 2.3 min on 16 vCPUs (Intel Xeon).", "HSE06 single point with a search for the band edges, on a denser k-mesh (20 atoms, 196 k-points, spin-polarised): 18 min on 16 vCPUs (Intel Xeon).", "Together these used 17 vCPU-hours."]}}